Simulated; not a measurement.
{"material": "V(110) on HfO₂(110) (polar orthorhombic hafnia structure)", "family": "metal films on oxides and halides", "design": {"metal": "V(110)", "substrate": "o-HfO2(110)"}, "interface": "V(110) on HfO₂(110) (polar orthorhombic hafnia structure)", "metal_structure": "bcc", "model": "A clean film on a clean face, at 0 K. It is strained to a common cell with at least six of its atoms to a layer, and never to a smaller one or a multiple of that, even where the two lattices match, so it usually meets the face at many different sites. The work of adhesion is the work to part them, or twice the metal's surface energy if that is less. The contact angle follows from it by the Young–Dupré equation.", "method": "r²SCAN+rVV10 with PAW at 450 eV, in the DFT code. The learned potential PET-MAD searched for the face's reconstruction and the film's placing, and DFT relaxed the lowest that it found, with the ceramic's lower half held and the film's outer layers rigid. There is no dipole correction. Each material's crystal and surface energy, and an insulator's band edges, were calculated once beforehand, and aren't among this design's timed runs.", "check_against_measurements": {"summary": "The work of adhesion was compared with published wetting, mostly read at second hand (Harding 1970, Ogino 1973, Li 1992, Gladkikh 2015, and others). Nearly all is of liquid drops, whose works were divided by 0.78, the median ratio of the liquids' measured tensions to the calculated surface energies. On 46 pairs, changes were 0.73 J/m² off, against 0.84 for predicting none, but changes of substrate alone were no better than predicting none, and Fe, Co and Ni on silica came out about 1 J/m² too low. So the least change is supported only for a change of metal. A single contact angle, fitted to all pairs, does better, at 0.60. Pairs that reacted in the laboratory were left out, though some are allowed here, such as Ti on MgO. The angle was not scored, and the height and the barrier are unchecked. Three pairs that were found later, on Y₂O₃ and BaTiO₃, were missed by 0.4 to 0.6 J/m², and leave those figures nearly as they are. Only 16 of the listed crystals were compared, so the rest are unchecked, as are films of Sb, Bi and compounds.", "properties": {"work of adhesion": {"bar": "missed, with an error in a change of 0.73 J/m² where at most 0.45 was allowed, and 73% of signs right where 80% were needed", "least_change_taken_as_resolved": "0.8 J/m²"}}, "failed": {"a work of adhesion's change between two substrates": "an error in a change of 0.68 J/m², against a bar of 0.45 and 0.60 for predicting no change"}}, "work_of_adhesion_J_per_m2": 2.5, "work_to_part_J_per_m2": 2.5, "work_to_part_before_sides_relax_J_per_m2": 3.73, "work_to_part_by_PET_MAD_J_per_m2": 2.32, "given_back_as_sides_relax_J_per_m2": {"film": 0.25, "ceramic": 0.98}, "contact_angle_degrees": 98, "metal_surface_energy_J_per_m2": 2.92, "ceramic_surface_energy_mean_of_both_faces_J_per_m2": 2.02, "first_layer_above_highest_ceramic_atom_angstrom": 1.24, "first_layer_to_nearest_ceramic_atom": {"V–O": {"least_angstrom": 1.98, "mean_angstrom": 2.23, "film_atoms": 6, "film_atoms_near_the_least": 5, "near_means_within_angstrom": 0.35}, "V–Hf": {"least_angstrom": 2.72, "mean_angstrom": 3.09, "film_atoms": 6, "film_atoms_near_the_least": 3, "near_means_within_angstrom": 0.35}}, "in_the_top_angstrom_of_a_cell_of_the_bare_face": "4 O and 2 Hf", "area_angstrom2": 36.6, "film_principal_strains": [-0.0056, -0.0212], "angle_as_laid_between_film_shortest_in_plane_bond_and_face_shortest_repeat_degrees": 0.0, "k_mesh": [5, 4, 1], "electron_barrier_with_HSE06_edges_eV": 1.51, "ceramic_HSE06_gap_on_its_mesh_eV": 6.14, "barrier_range_over_the_middle_atoms_eV": 0.93, "barrier_definition": "The bulk's HSE06 conduction edge, lined up on the electrostatic potential at the slab's middle atoms, less the slab's r²SCAN+rVV10 Fermi level. The range is the span of those atoms' line-ups. That span is between single sites of a thin, relaxed slab, and isn't the mean's error. In 173 test designs the innermost atoms alone moved the mean by at most about 0.25 eV.", "bulk_HSE06_and_r2SCAN_edges_seconds_on_16_CPUs": 103, "crystals": ["HfO₂ is indexed in Pca21, with a = 5.230 Å, b = 5.018 Å, c = 5.045 Å, as DFT relaxed it. It started from the Materials Project's entry mp-685097, which PET-MAD relaxed first."], "structure_relaxed_by_PET_MAD": {"cell_angstrom": [[0.0, 5.045, 0.0], [-7.248, 0.0, 0.0], [0.0, 0.0, 29.08]], "elements": ["O", "O", "O", "Hf", "Hf", "O", "O", "Hf", "Hf", "O", "O", "O", "O", "O", "O", "Hf", "Hf", "O", "O", "Hf", "Hf", "O", "O", "O", "O", "O", "O", "Hf", "Hf", "O", "O", "Hf", "Hf", "O", "O", "O", "V", "V", "V", "V", "V", "V", "V", "V", "V", "V", "V", "V", "V", "V", "V", "V", "V", "V", "V", "V", "V", "V", "V", "V"], "positions_angstrom": [[-2.454, 1.201, 5.5], [-6.848, 3.395, 5.515], [-2.361, 3.814, 5.672], [-4.039, 0.007, 5.947], [-0.706, 4.972, 5.973], [-5.944, 0.827, 6.04], [-4.441, 3.233, 6.796], [-2.484, 2.509, 7.228], [-6.286, 2.542, 7.247], [-0.796, 1.267, 7.596], [-3.631, 0.718, 7.706], [-0.757, 3.81, 7.702], [-5.897, 1.255, 9.059], [-3.083, 3.217, 9.101], [-5.81, 3.787, 9.154], [-0.362, 0.016, 9.394], [-4.152, 5.023, 9.566], [-2.184, 0.693, 9.977], [-0.684, 3.252, 10.444], [-5.999, 2.524, 10.838], [-2.46, 2.492, 10.998], [-4.338, 1.25, 11.211], [-7.136, 0.812, 11.345], [-4.17, 3.747, 11.298], [-2.326, 1.268, 12.958], [-6.436, 3.364, 12.7], [-1.989, 3.805, 12.799], [-3.887, -0.066, 12.888], [-0.352, 5.065, 13.172], [-5.553, 0.762, 13.667], [-4.101, 3.44, 14.21], [-2.137, 2.647, 14.646], [-5.932, 2.551, 14.574], [-0.511, 1.289, 14.836], [-3.484, 1.51, 15.918], [-0.356, 3.783, 14.937], [-2.617, 5.32, 17.157], [-2.615, 7.852, 17.383], [-4.998, 6.937, 17.2], [-7.478, 6.17, 16.885], [-5.092, 4.344, 17.303], [-7.53, 8.708, 16.932], [-1.417, 4.462, 19.288], [-1.403, 6.966, 19.281], [-3.857, 6.12, 19.305], [-6.285, 5.277, 19.247], [-3.868, 8.656, 19.334], [-6.29, 7.814, 19.265], [-2.647, 5.292, 21.476], [-2.647, 7.814, 21.476], [-5.063, 6.974, 21.476], [-7.479, 6.133, 21.476], [-5.063, 4.451, 21.476], [-7.479, 8.655, 21.476], [-1.439, 4.451, 23.58], [-1.439, 6.974, 23.58], [-3.855, 6.133, 23.58], [-6.271, 5.292, 23.58], [-3.855, 8.655, 23.58], [-6.271, 7.814, 23.58]]}, "structure_relaxed_by_DFT": {"cell_angstrom": [[0.0, 5.045, 0.0], [-7.248, 0.0, 0.0], [0.0, 0.0, 29.08]], "elements": ["O", "O", "O", "Hf", "Hf", "O", "O", "Hf", "Hf", "O", "O", "O", "O", "O", "O", "Hf", "Hf", "O", "O", "Hf", "Hf", "O", "O", "O", "O", "O", "O", "Hf", "Hf", "O", "O", "Hf", "Hf", "O", "O", "O", "V", "V", "V", "V", "V", "V", "V", "V", "V", "V", "V", "V", "V", "V", "V", "V", "V", "V", "V", "V", "V", "V", "V", "V"], "positions_angstrom": [[-2.454, 1.201, 5.5], [-6.848, 3.395, 5.515], [-2.361, 3.814, 5.672], [-4.039, 0.007, 5.947], [-0.706, 4.972, 5.973], [-5.944, 0.827, 6.04], [-4.441, 3.233, 6.796], [-2.484, 2.509, 7.228], [-6.286, 2.542, 7.247], [-0.796, 1.267, 7.596], [-3.631, 0.718, 7.706], [-0.757, 3.81, 7.702], [-5.897, 1.255, 9.059], [-3.083, 3.217, 9.101], [-5.81, 3.787, 9.154], [-0.362, 0.016, 9.394], [-4.152, 5.023, 9.566], [-2.184, 0.693, 9.977], [-0.685, 3.221, 10.396], [-6.004, 2.518, 10.853], [-2.455, 2.493, 11.033], [-4.332, 1.256, 11.196], [-7.102, 0.767, 11.315], [-4.166, 3.756, 11.285], [-2.296, 1.267, 12.913], [-6.441, 3.315, 12.681], [-1.959, 3.809, 12.768], [-3.861, -0.07, 12.884], [-0.322, 5.046, 13.183], [-5.541, 0.716, 13.64], [-4.084, 3.382, 14.096], [-2.128, 2.645, 14.648], [-5.878, 2.508, 14.583], [-0.509, 1.285, 14.795], [-3.498, 1.56, 15.878], [-0.306, 3.771, 14.902], [-2.659, 5.35, 17.154], [-2.613, 7.916, 17.319], [-5.038, 6.99, 17.199], [-7.491, 6.193, 16.864], [-5.134, 4.378, 17.261], [-7.534, 8.714, 16.892], [-1.443, 4.51, 19.243], [-1.428, 7.007, 19.25], [-3.874, 6.145, 19.308], [-6.301, 5.287, 19.225], [-3.891, 8.687, 19.302], [-6.309, 7.821, 19.241], [-2.671, 5.306, 21.378], [-2.671, 7.829, 21.378], [-5.087, 6.988, 21.378], [-7.504, 6.147, 21.378], [-5.087, 4.466, 21.378], [-7.504, 8.67, 21.378], [-1.463, 4.466, 23.482], [-1.463, 6.988, 23.482], [-3.879, 6.147, 23.482], [-6.295, 5.306, 23.482], [-3.879, 8.67, 23.482], [-6.295, 7.829, 23.482]]}, "notes_on_the_results": {"warnings": ["The ceramic's top, from which the height is taken, is at its highest O, and 1.00 Å above the bare face's. Of the atoms in its outer 1 Å, 1 of 4 O has risen by 1.01 Å, 2 of 2 Hf have risen by 0.15 to 0.24 Å and 1 of 4 O has sunk by 0.25 Å. The rest have kept their heights within 0.1 Å."]}, "run_times": ["search of a film's placings with PET-MAD (60 atoms): 42 s on 16 vCPUs (AMD EPYC).", "r²SCAN+rVV10 relaxation of a slab, 5 runs (24 to 60 atoms): 51 to 1,564 s each on 16 vCPUs (AMD EPYC, Intel Xeon).", "r²SCAN+rVV10 levels of a slab (60 atoms): 58 s on 16 vCPUs (AMD EPYC)."]}